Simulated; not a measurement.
{"fragment": "BBr", "formula": "BBr", "face": "Mo(110)", "about": "Part of a network of reactions for the thermal atomic layer deposition of Mo on itself. The slab was cut from the crystal at rev-vdW-DF2's lattice (a = 3.149 Å), and is 6.7 Å thick, with its lowest 50% of atoms held. In rev-vdW-DF2's tests of this slab with Cl, CO and an adatom, a finer k-mesh than the energies' moved an energy of adsorption by up to 0.03 eV (1.5%), a wider cell (where the site was the same) by 0.02 eV (0.8%), and more held layers by 0.02 eV (0.9%), where the percentages are of those energies' mean size. ", "method": "Plane-wave PAW DFT. rev-vdW-DF2 made the structures and vibrations, from starts that learned potentials proposed, and r²SCAN+rVV10, optB88-vdW and RPBE are single points on those structures. optB88-vdW is close kin to rev-vdW-DF2, so their agreement shows little, and RPBE has no dispersion, so it binds large fragments too weakly. A star marks what is adsorbed. Each fragment is alone in its cell on a clean face, where a film that grows is crowded and rough. Energies are electronic, with no zero-point energy unless they say so. The slab is Mo64, with its lowest 32 atoms held, in a cell of 1.12 nm² by 22.5 Å, with a dipole correction. Its k-mesh is 2×2 shifted for structures and 3×3 for energies, which are extrapolated from a Gaussian smearing of 0.2 eV. Each energy had a search for lower electronic states. rev-vdW-DF2's also tested for a magnet, and the other methods have spin only where it found one. Free molecules and solids were relaxed in rev-vdW-DF2 too, in cells and meshes of their own, and each method has one cutoff for them and the slab. Atoms count as bonded within 1.22 times the sum of their covalent radii plus 0.1 Å, and hollows of different stacking aren't told apart. Wavenumbers are with the slab held still, so by the reduced mass the stretch of a bond to one of its atoms is too low, by up to about half where that atom is much the lighter.", "search": "The learned potential PET-MAD relaxed 40 starts, which were made by docking it at random sites. It then tried 16 changes to the lowest. Another learned potential relaxed 48 more starts. DFT relaxed 3 of the proposed structures.", "known_errors": ["Against 9 binding energies of H, O and small molecules on Ru, Rh and Ir, derived from measurements, the mean absolute error was 0.33 eV (29% of the mean size) in rev-vdW-DF2, 0.49 (43%) in r²SCAN+rVV10, 0.33 (29%) in optB88-vdW and 0.29 (25%) in RPBE. In rev-vdW-DF2, all of them were too strong. RPBE's error is mostly that of NH₃ and two alkanes, which it binds too weakly or not at all. In rev-vdW-DF2, 7 differences between them of over 0.2 eV (0.61 on average) were 25% off, and 100% had the right sign. So rev-vdW-DF2 missed our pass mark (0.2 eV and 25%, with differences under 50% off and 85% right in sign). Trends between faces are barely tested. No measured case had a halogen, a precursor or a large ligand, or was on Mo or a compound.", "A random 75 early fragments were searched again, about three times as hard and from another seed. In rev-vdW-DF2 that found a state over 0.1 eV lower (3% of a mean formation energy) in 6 of them, by at most 0.8 eV. The larger ones among them had had about 50 to 65 starts on PET-MAD, where later ones have 112."], "first_starts_that_became_something_else_on_PET-MAD": {"B* + Br*": 26}, "formation_energy_eV": {"reaction": "BH3(g) + HBr(g) → BBr* + 2 H2(g)", "rev-vdW-DF2": -2.45, "r²SCAN+rVV10": -2.61, "optB88-vdW": -2.35, "RPBE": -1.88, "range": "0.73 eV, 31% of their mean size (0.26 eV without RPBE)", "signs": "agree"}, "in_rev-vdW-DF2": {"bonded": "B to 4 Mo; Br to 1 Mo", "bonds_to_the_slab_Å": {"B1–Mo(s)": [2.1, 2.18, 2.56, 2.56], "Br2–Mo(s)": [2.83]}, "own_bonds_Å": {"B1–Br2": 1.99}, "bader_charge_e": -0.72, "bader_charges_e": {"B1": -0.24, "Br2": -0.49}, "work_function_eV": {"clean": 4.84, "with_it": 4.81}, "d_band_centre_of_the_bonded_atoms_when_clean_eV": -0.21, "largest_move_of_a_slab_atom_Å": 0.11, "wavenumbers_cm-1": "29 56 156 199 438 728", "poses_and_their_eV_above_it_on_the_structures_mesh": [["B to 4 Mo; Br to 1 Mo", 0.0], ["B to 4 Mo; Br to 2 Mo", 0.03], ["B to 4 Mo; Br to 1 Mo", 0.08]], "structure_Å": "B1 0.00 0.00 1.40; Br2 -0.80 -1.10 2.86; Mo(s) -0.99 -1.40 0.05; Mo(s) -1.80 1.23 0.05; Mo(s) 1.76 -1.28 0.05; Mo(s) 0.92 1.30 0.03"}, "run_times": ["a search for a fragment's poses with the learned potential PET-MAD (66 atoms): 79 s on 16 vCPUs (AMD EPYC).", "relaxations with a learned potential, and not DFT (66 atoms): 6 s on one shared H100.", "rev-vdW-DF2 relaxation of a slab, 4 runs (64 to 66 atoms): 29 to 124 s each on 16 vCPUs (AMD EPYC, Intel Xeon).", "rev-vdW-DF2 single point on a slab, with a search for lower electronic states, 4 runs (64 to 66 atoms): 19 to 688 s each on 16 vCPUs (AMD EPYC, Intel Xeon).", "r²SCAN+rVV10 single point on a slab, with a search for lower electronic states, 2 runs (64 to 66 atoms): 123 to 124 s each on 16 vCPUs (AMD EPYC).", "optB88-vdW single point on a slab, with a search for lower electronic states, 2 runs (64 to 66 atoms): 37 to 87 s each on 16 vCPUs (AMD EPYC, Intel Xeon).", "RPBE single point on a slab, with a search for lower electronic states, 2 runs (64 to 66 atoms): 32 to 38 s each on 16 vCPUs (AMD EPYC).", "rev-vdW-DF2 force constants of an adsorbate by finite differences in the DFT code (66 atoms): 355 s on 16 vCPUs (Intel Xeon)."]}